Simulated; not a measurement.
{"formula": "LaPd4In3", "space_group": "R-3m", "property": "Bader charges", "method": {"name": "r²SCAN, with Bader's analysis of the density", "program": "our DFT code", "known_error": "In our tests on over 100 crystals, our DFT code's and VASP's mean charges of an element differed by 0.01 e in the median, and by about 0.3 e at most, in perchlorates, where our DFT code's match a calculation with all the electrons."}, "notes": ["Sites are numbered by element in the order of the structure's list, and are given only where an element's atoms differ by 0.05 e or more.", "A Bader charge is not an oxidation state: in a salt it's usually smaller, and in an alloy it also counts how the atoms share the space.", "Our own script averages the atoms' charges, and gives any maximum of the density on a bond between two like atoms of a non-metal or metalloid to those atoms.", "Electrons between the atoms, as in an electride, count as an atom's unless the density has a maximum there."], "values": {"mean_charges_e": {"La": 1.6, "Pd": -0.77, "In": 0.5}, "charges_of_unlike_sites_e": {"Pd1": -0.58, "Pd2": -0.97, "In1": 0.66, "In2": 0.42}, "mean_basin_volumes_Å3": {"La": 22.7, "Pd": 21.2, "In": 17.9}}, "structure": {"cell": {"a": 4.564, "c": 26.839}, "sites": [["La", "3a", 0, 0, 0], ["Pd", "6c", 0, 0, 0.1332], ["Pd", "6c", 0, 0, 0.3995], ["In", "3b", 0, 0, 0.5], ["In", "6c", 0, 0, 0.2426]], "relaxed_in": "r²SCAN", "starting_structure": "a calculated one from the Alexandria database"}, "ground_state": {"method": "r²SCAN", "program": "our DFT code", "energy_above_hull_meV_per_atom": 64, "magnetic_order": "none"}, "run_times": {"this_property": ["Our DFT code, r²SCAN single point with Bader charges (8 atoms, 578 k-points): 44 s on 4 vCPUs (Intel Xeon)."]}}